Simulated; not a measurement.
{"formula": "ZnAl2S4", "space_group": "I-4", "property": "surface energy and band edges", "of": {"face": "(1 1 0)", "terminations": ["AlS2, with ZnAlS2 at 1.88 Å beneath it as cut", "ZnAlS2, with AlS2 at 1.88 Å beneath it as cut"]}, "method": {"name": "r²SCAN on a slab", "program": "dft"}, "notes": ["The cut breaks 5.1 Al–S (2.26 Å) and 2.6 Zn–S (2.35 Å) bonds per nm², for the two new faces together.", "The slab's two sides differ, so its energy and stress are their means, and any pair of numbers is in the order of the terminations.", "The slab is bare and stoichiometric. A learned potential (PET-OMat) chose its cut.", "The remaining notes are on the crystal's structure and ground state.", "The gap in r²SCAN is typically 20 to 30% too narrow, by our tests."], "caution": "Some of these results are doubtful; see the notes after them.", "structure": {"cell": {"a": 5.314, "c": 10.348}, "sites": [["Zn", "2a", 0, 0, 0], ["Al", "2b", 0, 0, 0.5], ["Al", "2c", 0, 0.5, 0.25], ["S", "8g", 0.2434, 0.2433, 0.6291]], "relaxed_in": "r²SCAN", "starting_structure": "a calculated one from the Open Quantum Materials Database", "slab": {"atoms": 42, "thickness_A": 22.5, "surface_cell": {"a": 6.39, "b": 6.39, "gamma": 108.0}}}, "values": {"mean_surface_energy_J_per_m2": null, "ionisation_energy_eV": null, "electron_affinity_eV": null}, "ground_state": {"method": "r²SCAN", "program": "dft", "energy_above_hull_meV_per_atom": 0, "magnetic_order": "none"}, "notes_on_the_results": {"notes": ["As cut, the slab has an electric field inside, from a polar cut or from charge that passes between its sides, and it wasn't relaxed. Another termination of this face needn't have one. Such a field tilts a slab's levels, and makes its energy depend on its thickness. So its figures are unreliable, and none is given as a value."], "on_the_method": {"known_error": "None applies, since it gives no value."}}, "run_times": {"this_property": ["The learned potential PET-OMat, first guess at the structure, which DFT may not use (7 atoms): 9 s on 4 vCPUs (AMD EPYC).", "The learned potential PET-OMat, screening and relaxations of candidate slabs, 4 runs (at most 128 atoms): from 62 s (1 face) to 6.2 min (13 faces) on 16 vCPUs, summing to 10 min.", "r²SCAN single point, 21 runs: from 10 s (42 atoms, 9 k-points, cell with vacuum) to 3.5 min (42 atoms, 81 k-points, cell with vacuum) on 16 vCPUs, summing to 14 min.", "r²SCAN single point, 7 runs: from 6 s (7 atoms, 112 k-points) to 17 s (42 atoms, 4 k-points, cell with vacuum) on 4 vCPUs (AMD EPYC), summing to 65 s.", "r²SCAN relaxation in a fixed cell, 6 runs (cell with vacuum): from 21 s (42 atoms, 9 k-points, 6 steps) to 85 s (56 atoms, 6 k-points, 5 steps) on 16 vCPUs (AMD EPYC), summing to 4.1 min.", "r²SCAN single point with band energies, 3 runs (cell with vacuum): from 36 s (56 atoms, 9 k-points, bands at 20 k-points) to 79 s (84 atoms, 8 k-points, bands at 17 k-points) on 16 vCPUs (AMD EPYC), summing to 3.0 min.", "r²SCAN single point with band energies, 2 runs (7 atoms, bands at 1 k-point): 4 s (4×4×4 k-mesh) and 8 s (32 k-points) on 4 vCPUs.", "HSE06 single point with band energies (7 atoms, 32 k-points, bands at 2 k-points): 7 s on 16 vCPUs (AMD EPYC).", "HSE06 single point, 3 runs (cell with vacuum): from 22 s (42 atoms, 4 k-points) to 57 s (56 atoms, 4 k-points) on 16 vCPUs (AMD EPYC), summing to 1.8 min.", "Together these used 9.0 vCPU-hours.", "These runs were for 6 cuts of its faces together."]}}